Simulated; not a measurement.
{"formula": "Au4In2AlSn3", "space_group": "P3m1", "property": "plasma frequency and Fermi velocity", "method": {"name": "r²SCAN", "program": "The DFT code and BoltzTraP2 26.3.1", "known_error": "In our tests on 28 metals, its plasma frequencies missed the measured ones by 13% in the median and were mostly too high, most of all in the magnets Fe and FeSn, at 1.7 and 2.6 times the measured."}, "notes": ["BoltzTraP2 interpolated the bands from 680 irreducible k-points. The sums over the Fermi surface are at 300 K, without spin–orbit coupling. The plasma frequency is Drude's, unscreened. All electrons are taken to have one mean free path λ, which isn't calculated. Correlations that make electrons heavier are left out."], "values": {"plasma_frequency_eV": 5.42, "rms_fermi_velocity_1e5_m_per_s": 8.94, "resistivity_times_mean_free_path_1e-16_ohm_m2": 16.1, "lowest_plasma_frequency_eV": 4.05, "highest_plasma_frequency_eV": 5.99, "resistivity_times_mean_free_path_along_best_axis_1e-16_ohm_m2": 13.2, "resistivity_times_mean_free_path_along_worst_axis_1e-16_ohm_m2": 28.8}, "structure": {"cell": {"a": 4.467, "c": 13.203}, "sites": [["Au", "1a", 0, 0, 0], ["Au", "1a", 0, 0, 0.2193], ["Au", "1b", "1/3", "2/3", 0.4894], ["Au", "1b", "1/3", "2/3", 0.7047], ["In", "1a", 0, 0, 0.7787], ["In", "1b", "1/3", "2/3", 0.2863], ["Al", "1a", 0, 0, 0.4228], ["Sn", "1b", "1/3", "2/3", 0.9216], ["Sn", "1c", "2/3", "1/3", 0.1123], ["Sn", "1c", "2/3", "1/3", 0.5878]], "relaxed_in": "r²SCAN", "starting_structure": "a calculated one, made by putting other elements into a structure from the Materials Project or the Crystallography Open Database and relaxing it with the learned potential PET-OMat"}, "ground_state": {"method": "r²SCAN", "program": "dft", "energy_above_hull_meV_per_atom": 39, "magnetic_order": "none"}, "notes_on_the_results": {"notes": ["The plasma frequency is 5.99 eV in the ab plane and 4.05 along c, with a root mean square of 5.42. On their own k-mesh, these sums have 0.32 states per eV and atom at the Fermi level.", "The resistivity times λ is 13.2 × 10⁻¹⁶ Ω m² in the ab plane and 28.8 along c, with a harmonic mean of 16.1."]}, "run_times": {"this_property": ["r²SCAN single point with band energies (10 atoms, 225 k-points, bands at 54 k-points): 27 s on 4 vCPUs (AMD EPYC).", "r²SCAN single point with band energies, 6 runs (10 atoms, 225 k-points): from 14 s (bands at 100 k-points) to 41 s (bands at 680 k-points) on 16 vCPUs (AMD EPYC), summing to 2.9 min.", "BoltzTraP2, band interpolation and Boltzmann transport, 4 runs (10 atoms, 9 bands): from 10 s (286 irreducible k-points) to 12 s (680 irreducible k-points) on 4 vCPUs (AMD EPYC), summing to 44 s.", "Together these used 52 vCPU-minutes."]}}